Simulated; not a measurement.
{"material": "amorphous SiO₂/largely crystalline HfO₂ with an oxide layer of Sm", "family": "dipole layers between amorphous silica and largely crystalline hafnia", "design": {"dopant": "Sm", "codopant": null, "share": 50}, "added_cations_1e14_per_cm2": {"Sm": 7.26}, "method": "Learned potentials made this structure. NEP89 quenched the two films, and PET-MAD relaxed them, and then, with every mass set to 25 u, melted the middle of the stack at 5000 K, held it at 3200 K for 4.5 ps, cooled it to 1400 K in 9 ps and then to 100 K, and relaxed it. r²SCAN in our DFT code at 500 eV (PAW, Γ point, dipole correction) then relaxed it for up to 12 steps, towards 0.12 eV/Å. Atoms tagged 0 stayed where the potentials put them, and those tagged 2 moved as one body. The undoped stacks' and crystalline oxides' values were calculated beforehand in our DFT code, with the same PAW files. A threshold shift is the vacuum step of a blank, which is the same stack with a layer of HfO₂, less this stack's. The learned potential is poor for open 4f shells, so it melted Y in place of Sm, and only the DFT relaxation tells the two apart. There Sm is trivalent, with its 4f electrons held in the core, so their levels are left out of the gap.", "check_against_measurements": "This method missed its check: for six elements, differences between mean shifts were 0.32 V off, where 0.25 was allowed and predicting no change gives 0.44. That supports a large change's direction, and not its size. The other quantities are unchecked. No measured shift was compared for Sm.", "limits": "There is no silicon channel, gate metal or fixed charge, and the layer was put at the interface by hand. The potentials have no explicit long-range electrostatics. PET-MAD's energies favour large dipoles more than r²SCAN's do, so it probably exaggerates differences between layers. The slab's free faces can set its gap. The melt's height is fixed by an assumed volume for each oxide, which the added thickness mostly repeats.", "note": "This is one small glass. Its step scatters from glass to glass by 0.6 to 1.2 V, depending on the layer, so only the mean of many is a prediction. A state's shares are as our DFT code divides it among the atoms, and another division would give other shares.", "caution": "Some of these results are doubtful; see the notes after them.", "zero_of_the_shifts": "The blank only adds HfO₂ to HfO₂, which should shift nothing, yet its vacuum step lies 0.26 ± 0.05 V from that of the stack with no layer, for an unknown cause. So the zero of these shifts is unsure by about that much, and those from the blank were mostly more negative than the measured ones.", "threshold_shift_of_all_cells_V": {"mean": -0.612, "standard_error": 0.08, "cells": 127, "mean_from_the_stack_with_no_layer": -0.344}, "r2SCAN": {"vacuum_step_hafnia_less_silica_eV": -2.328, "slab_gap_eV": 3.731, "highest_filled_state_shares": {"O": 0.94, "Si": 0.04, "Hf": 0.0, "Sm": 0.02}, "lowest_empty_state_shares": {"O": 0.39, "Si": 0.0, "Hf": 0.61, "Sm": 0.0}, "threshold_shift_V": -0.058, "largest_force_left_eV_per_angstrom": 1.569, "dopants": {"Sm": {"effective_coordination_number": 5.29, "oxygen_bond_angstrom": 2.339, "share_of_its_oxygens_on_Si": 0.42, "share_of_its_oxygens_on_Hf": 0.5}}, "Si_O_Si_bridges": 43, "oxygens_on_one_Si": 10, "O_O_bonds": 0}, "structure_from_the_learned_potentials": {"cell_angstrom": [10.5, 10.5, 29.0], "elements": "O Si Si Si O O O Si O O O Si Si O Si O Si Si Si O Si O O Si O O O Si Si O O O O O Si O O Si O O Si O O O O Si O O Si O O O O Si O Si O O O Si Si O O Si O O O O O O O O Hf O O Hf O O O O Hf O O Hf Hf O Hf O O O Hf O Hf O O O O O Hf O Hf O O O Hf O O Hf O O Hf Hf O O Hf O O O O Hf Hf O O O O Hf O Hf O O Hf O O O Hf O O O Hf O Hf O O Hf Sm Sm O O O O O Sm Sm O O Sm Sm Sm Sm O O O O O", "tags": "11100011111001000110111001011001110001011000001100101011000001110010000121212211121221122211111221212111221211112122221122111122221211222222112111111111111111111111", "positions_angstrom": [[3.298, 4.812, 12.163], [4.319, 3.889, 11.29], [6.264, 7.499, 9.03], [1.159, 3.825, 5.812], [6.919, 7.622, 5.827], [6.469, 1.469, 6.049], [10.33, 4.169, 9.773], [9.541, 3.381, 10.96], [3.168, 2.722, 14.664], [8.093, 10.29, 10.8], [4.202, 10.348, 11.137], [8.874, 3.632, 6.137], [10.361, 4.846, 8.312], [4.512, 5.558, 14.493], [3.841, 4.795, 5.615], [1.033, 4.197, 7.398], [7.846, 0.888, 6.726], [7.662, 1.028, 9.892], [3.792, 9.374, 9.934], [4.77, 3.497, 5.216], [8.609, 5.284, 13.301], [0.485, 0.437, 10.637], [4.351, 2.386, 11.857], [8.081, 8.376, 6.711], [1.217, 0.791, 8.048], [8.208, 4.334, 14.532], [1.856, 8.238, 7.229], [5.22, 1.041, 11.57], [0.978, 10.15, 9.316], [8.982, 2.022, 6.43], [10.392, 9.069, 8.681], [8.848, 4.507, 11.895], [5.01, 8.289, 9.746], [9.701, 6.375, 13.708], [2.26, 1.358, 6.946], [3.602, 4.779, 7.214], [3.718, 9.927, 8.439], [0.529, 1.003, 12.174], [2.317, 4.683, 5.023], [8.501, 2.389, 10.233], [3.698, 6.059, 13.154], [7.567, 8.204, 8.27], [1.594, 2.268, 5.797], [10.159, 4.002, 5.185], [4.715, 6.122, 5.294], [6.066, 3.047, 6.1], [5.793, 4.563, 11.458], [6.112, 1.393, 10.26], [0.318, 7.854, 7.705], [0.245, 6.421, 8.478], [2.157, 9.16, 10.028], [8.157, 9.908, 6.17], [4.882, 6.899, 12.319], [4.162, 3.597, 8.157], [10.486, 2.532, 11.972], [6.19, 6.107, 11.71], [7.372, 3.883, 5.575], [3.384, 2.216, 7.758], [7.768, 0.681, 8.312], [3.17, 9.232, 7.062], [5.41, 7.195, 6.304], [3.956, 3.933, 9.71], [6.825, 6.693, 10.335], [2.624, 1.264, 14.346], [5.585, 6.609, 7.819], [2.811, 0.039, 6.169], [2.492, 6.96, 13.66], [9.612, 7.793, 6.584], [8.996, 4.578, 7.46], [4.389, 8.449, 6.372], [5.712, 3.369, 7.671], [3.783, 0.13, 14.682], [4.201, 0.03, 23.548], [1.621, 0.077, 18.311], [5.674, 0.031, 22.163], [3.064, 0.087, 19.83], [2.909, 8.788, 23.92], [8.194, 7.029, 21.969], [9.504, 10.031, 17.991], [6.997, 8.797, 20.26], [0.529, 2.012, 18.512], [8.197, 3.53, 21.97], [9.547, 1.606, 19.85], [4.201, 3.531, 23.551], [6.786, 5.283, 22.455], [0.792, 8.684, 16.346], [0.857, 5.354, 18.284], [5.669, 7.032, 22.161], [0.102, 1.78, 23.971], [0.102, 8.782, 23.974], [5.7, 1.752, 18.466], [7.222, 3.32, 18.265], [8.366, 3.325, 19.894], [6.853, 0.015, 18.241], [1.863, 5.297, 20.234], [2.948, 0.032, 21.963], [5.349, 8.779, 23.976], [1.755, 8.836, 20.294], [9.453, 3.53, 23.552], [4.609, 6.906, 18.314], [1.535, 5.285, 22.449], [9.904, 6.798, 18.649], [1.003, 5.327, 16.375], [1.958, 7.178, 18.328], [1.539, 1.783, 22.448], [0.417, 7.034, 22.158], [5.788, 2.071, 16.354], [6.789, 1.781, 22.456], [1.79, 1.816, 20.308], [10.0, 3.952, 18.958], [5.637, 8.762, 18.397], [8.32, 7.195, 19.852], [5.673, 3.532, 22.164], [7.37, 5.271, 20.165], [1.538, 8.783, 22.447], [0.422, 0.032, 22.158], [0.1, 5.282, 23.974], [5.347, 5.282, 23.977], [9.552, 8.816, 20.165], [3.249, 3.569, 19.864], [9.451, 7.031, 23.551], [8.199, 0.025, 21.971], [4.447, 5.251, 20.151], [7.09, 7.195, 18.262], [4.314, 1.78, 19.985], [8.343, 10.436, 19.702], [2.946, 3.533, 21.967], [9.456, 0.029, 23.55], [8.16, 5.283, 23.925], [8.162, 1.783, 23.926], [0.45, 8.687, 18.625], [2.906, 5.287, 23.92], [4.274, 8.85, 19.923], [7.015, 1.712, 20.266], [6.787, 8.781, 22.454], [2.942, 7.04, 21.965], [0.421, 3.533, 22.159], [2.91, 1.784, 23.92], [4.198, 7.033, 23.549], [5.35, 1.781, 23.977], [3.26, 7.008, 19.868], [4.27, 0.108, 18.047], [8.16, 8.78, 23.927], [5.898, 5.344, 18.541], [5.95, 0.06, 15.159], [8.055, 10.056, 12.889], [1.997, 1.086, 12.857], [7.225, 6.199, 12.978], [6.078, 0.614, 12.879], [9.891, 2.069, 16.876], [5.136, 8.708, 16.375], [2.856, 9.707, 16.451], [6.174, 6.948, 15.134], [1.963, 3.469, 18.252], [10.125, 0.141, 13.229], [9.982, 0.134, 15.801], [0.816, 6.851, 14.959], [7.954, 2.89, 16.048], [4.345, 3.847, 15.957], [7.122, 8.783, 14.427], [8.05, 0.905, 15.029], [4.611, 3.64, 18.219], [1.555, 0.773, 15.502], [6.124, 5.192, 16.554]]}, "structure_after_r2SCAN": {"cell_angstrom": [10.5, 10.5, 29.0], "elements": "O Si Si Si O O O Si O O O Si Si O Si O Si Si Si O Si O O Si O O O Si Si O O O O O Si O O Si O O Si O O O O Si O O Si O O O O Si O Si O O O Si Si O O Si O O O O O O O O Hf O O Hf O O O O Hf O O Hf Hf O Hf O O O Hf O Hf O O O O O Hf O Hf O O O Hf O O Hf O O Hf Hf O O Hf O O O O Hf Hf O O O O Hf O Hf O O Hf O O O Hf O O O Hf O Hf O O Hf Sm Sm O O O O O Sm Sm O O Sm Sm Sm Sm O O O O O", "tags": "11100011111001000110111001011001110001011000001100101011000001110010000121212211121221122211111221212111221211112122221122111122221211222222112111111111111111111111", "positions_angstrom": [[3.354, 4.708, 12.177], [4.413, 3.781, 11.338], [6.242, 7.541, 8.985], [1.159, 3.825, 5.812], [6.919, 7.622, 5.827], [6.469, 1.469, 6.049], [10.322, 4.144, 9.769], [9.42, 3.444, 10.936], [3.014, 2.719, 14.497], [8.323, 10.333, 10.636], [4.053, 10.371, 11.119], [8.874, 3.632, 6.137], [10.361, 4.846, 8.312], [4.543, 5.798, 14.338], [3.841, 4.795, 5.615], [1.033, 4.197, 7.398], [7.846, 0.888, 6.726], [7.673, 1.059, 9.86], [3.738, 9.366, 9.924], [4.77, 3.497, 5.216], [8.656, 5.805, 12.932], [0.447, 0.564, 10.486], [4.616, 2.305, 11.982], [8.081, 8.376, 6.711], [1.217, 0.791, 8.048], [8.694, 5.263, 14.439], [1.856, 8.238, 7.229], [5.281, 0.854, 11.525], [0.967, 10.162, 9.27], [8.982, 2.022, 6.43], [10.392, 9.069, 8.681], [8.805, 4.705, 11.809], [5.031, 8.349, 9.738], [9.625, 7.041, 12.839], [2.26, 1.358, 6.946], [3.602, 4.779, 7.214], [3.718, 9.927, 8.439], [0.373, 1.011, 12.04], [2.317, 4.683, 5.023], [8.316, 2.526, 10.218], [3.654, 6.096, 13.012], [7.567, 8.204, 8.27], [1.594, 2.268, 5.797], [10.159, 4.002, 5.185], [4.715, 6.122, 5.294], [6.066, 3.047, 6.1], [5.85, 4.561, 11.497], [6.09, 1.21, 10.188], [0.318, 7.854, 7.705], [0.245, 6.421, 8.478], [2.105, 9.147, 10.003], [8.157, 9.908, 6.17], [4.707, 6.914, 12.009], [4.162, 3.597, 8.157], [10.24, 2.529, 12.003], [6.07, 6.15, 11.577], [7.372, 3.883, 5.575], [3.384, 2.216, 7.758], [7.768, 0.681, 8.312], [3.17, 9.232, 7.062], [5.41, 7.195, 6.304], [4.037, 3.823, 9.755], [6.819, 6.704, 10.262], [2.556, 1.243, 14.119], [5.585, 6.609, 7.819], [2.811, 0.039, 6.169], [2.376, 6.935, 13.448], [9.612, 7.793, 6.584], [8.996, 4.578, 7.46], [4.389, 8.449, 6.372], [5.712, 3.369, 7.671], [3.802, 0.19, 14.343], [4.267, -0.054, 23.116], [1.749, -0.044, 17.907], [5.74, -0.052, 21.731], [3.144, 0.001, 19.415], [2.975, 8.704, 23.488], [8.26, 6.946, 21.536], [9.708, 10.18, 17.696], [7.053, 8.688, 19.806], [0.551, 1.83, 18.016], [8.263, 3.447, 21.538], [9.642, 1.559, 19.476], [4.268, 3.447, 23.118], [6.852, 5.2, 22.022], [0.706, 8.507, 16.035], [0.966, 5.262, 17.908], [5.735, 6.948, 21.729], [0.168, 1.697, 23.539], [0.168, 8.698, 23.541], [5.766, 1.684, 18.023], [7.273, 3.299, 17.942], [8.488, 3.245, 19.497], [6.978, -0.058, 17.82], [1.914, 5.203, 19.783], [3.014, -0.052, 21.53], [5.415, 8.696, 23.544], [1.815, 8.746, 19.886], [9.52, 3.447, 23.119], [4.729, 6.818, 17.916], [1.601, 5.202, 22.017], [9.98, 6.692, 18.164], [1.526, 5.246, 16.002], [2.06, 7.116, 17.933], [1.605, 1.699, 22.015], [0.484, 6.95, 21.726], [5.781, 2.048, 16.095], [6.855, 1.697, 22.024], [1.852, 1.743, 19.879], [10.091, 3.912, 18.557], [5.702, 8.742, 18.029], [8.376, 7.108, 19.363], [5.74, 3.448, 21.732], [7.44, 5.224, 19.76], [1.604, 8.7, 22.014], [0.489, -0.051, 21.725], [0.166, 5.199, 23.541], [5.413, 5.198, 23.544], [9.588, 8.705, 19.697], [3.281, 3.43, 19.458], [9.517, 6.948, 23.118], [8.266, -0.059, 21.538], [4.497, 5.174, 19.789], [7.204, 7.13, 17.704], [4.374, 1.683, 19.584], [8.424, 10.397, 19.304], [3.012, 3.45, 21.534], [9.522, -0.055, 23.118], [8.226, 5.2, 23.492], [8.228, 1.7, 23.493], [0.527, 8.624, 18.207], [2.972, 5.203, 23.488], [4.346, 8.756, 19.557], [7.113, 1.629, 19.86], [6.853, 8.698, 22.022], [3.008, 6.957, 21.532], [0.487, 3.45, 21.726], [2.976, 1.7, 23.487], [4.264, 6.949, 23.117], [5.416, 1.697, 23.544], [3.357, 6.934, 19.458], [4.382, -0.032, 17.691], [8.226, 8.697, 23.494], [5.953, 5.189, 18.21], [6.133, 0.152, 14.846], [8.3, 9.062, 12.39], [1.862, 1.151, 12.652], [7.128, 6.511, 12.811], [6.227, 0.06, 12.583], [9.855, 2.172, 16.504], [5.236, 8.676, 16.016], [2.898, 9.487, 16.004], [6.461, 6.988, 15.255], [2.05, 3.33, 17.785], [10.026, -0.075, 12.94], [9.699, 0.098, 15.355], [0.558, 6.759, 14.639], [7.895, 3.255, 15.659], [3.711, 4.183, 15.82], [7.837, 8.906, 14.725], [8.012, 1.377, 14.646], [4.661, 3.578, 17.923], [1.472, 0.625, 15.195], [6.175, 4.948, 16.22]]}, "notes_on_the_results": {"known_limit": "Where our DFT code holds a lanthanide's 4f shell in the core, it uses pslibrary's PAW files with an added f projector. That projector was set by agreement with VASP, so a repeat in VASP isn't wholly independent. "}, "run_times": ["melt and quench of 2 cells with the learned potential PET-MAD, 64 runs (164 atoms): 2,172 to 5,386 s each on 4 vCPUs (AMD EPYC, Intel Xeon).", "r²SCAN relaxation in our DFT code, 128 runs (164 atoms): 154 to 1,190 s each on 16 vCPUs (AMD EPYC, Intel Xeon).", "HSE06 single point in our DFT code, 4 runs (164 atoms): 457 to 624 s each on 16 vCPUs (AMD EPYC)."]}